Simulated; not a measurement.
{"material": "amorphous In₄₂Zn₃₃Sn₂₅ oxide", "family": "amorphous oxide semiconductors", "design": {"base": "In", "second": "Zn", "second_percent": 33, "third": "Sn", "third_percent": 25, "fourth": null, "fourth_percent": 0}, "nominal_atomic_percent": {"In": 17.07, "O": 59.35, "Sn": 10.16, "Zn": 13.41}, "method": "One cell of this glass, which learned potentials quenched from the melt and DFT then relaxed. One cell's values scatter about the glass's. Springs kept the hot anions from pairing. So fast a quench leaves more disorder than a real glass has, and the composition may really crystallise or unmix. VASP then calculated the cells in r²SCAN+rVV10 at one k-point, without spin. A cell counts as relaxed if no force is over 0.15 eV/Å. A learned potential proposes how the ions follow a strain or a field, and directions in which it slides are pinned. That can leave one cell's modulus a fifth too high. The moduli are Voigt's averages, an upper bound. Neighbours are counted within 1.32 times the cation's usual distance to its three nearest anions, and their means are over the cations. The mean bond length averages each kind of bond's median. The formation energy is from the elements' crystals and molecules, whose runs had their own cutoff and k-meshes, with no correction. The electrons' responses are plain r²SCAN's. ε∞ is from our DFT code, by perturbation theory on a 3×3×3 mesh, with the cells as VASP had relaxed them. The ions' part of κ is VASP's, with Born charges from a finite field at one k-point. The spectrum is VASP's, of independent electrons on a 3×3×3 mesh, with the empty bands raised by HSE06's shift. Tauc's line is fitted where α is 30,000 to 200,000 per cm, and no gap is given where it ends well below the cells' lowest transitions. The index is at 633 nm, from our DFT code's ε∞, with that spectrum's dispersion.", "check_against_measurements": {"summary": "Against measurements on dense films and bulk glasses of oxides and oxynitrides, this method's mean error, and its root-mean-square error in a change, were: density 1% low and 5% (45 cases); Young's modulus 18% low and 21% (29 cases); index 1% high and 3% (34 cases); dielectric constant κ 3% low and 37% (76 cases); Tauc gap 13% low and 23% (31 cases, and 1 with no value). Over amorphous materials of all sorts, they were 1% high and 2% for 50 bond lengths, and 1% high and 13% for 53 coordination numbers. No formation energy or thermal conductivity was compared. Those cases had ε∞ from VASP's finite field at one k-point, so the index and κ with our DFT code's ε∞ haven't been compared with measurements.", "properties": {"density": {"bar": "met", "least_change_taken_as_resolved": "12%"}, "Young's modulus": {"bar": "missed, with an error in a change of 21% (23% among films), against a bar of 11% and 64% for predicting no change", "least_change_taken_as_resolved": "26%"}, "refractive index": {"bar": "missed, with an error in a change of 4.1% among films, against a bar of 3.5% and 19% for predicting no change", "least_change_taken_as_resolved": "7%"}, "dielectric constant κ": {"bar": "missed, with an error in a change of 37% (45% among films), against a bar of 15% and 90% for predicting no change", "least_change_taken_as_resolved": "57%"}, "mean bond length": {"bar": "missed, with an error in a change of 2.7% among films, against a bar of 2% and 22% for predicting no change", "least_change_taken_as_resolved": "4%"}, "mean coordination number": {"bar": "missed, with an error in a change of 13% (15% among films), against a bar of 10% and 69% for predicting no change", "least_change_taken_as_resolved": "17%"}}}, "atoms_in_the_cell": {"In": 16, "O": 57, "Sn": 10, "Zn": 13}, "density_g_per_cm3": 6.501, "youngs_modulus_gpa": 119.751, "mean_coordination": 5.256, "mean_bond_length_angstrom": 2.083, "formation_energy_ev_per_atom": -1.724, "static_dielectric_constant": 17.127, "refractive_index": 2.18, "bulk_modulus_gpa": 116.6, "shear_modulus_gpa": 45.059, "electronic_dielectric_constant": 4.417, "hse06_gap_between_levels_at_gamma_ev": 2.01, "failures": [], "structure_from_the_learned_potential": {"cubic_cell_side_angstrom": 10.704, "positions_angstrom": {"In": [[6.639, 0.605, 9.831], [7.763, 3.103, 1.292], [7.254, 5.513, 4.685], [2.317, 6.81, 1.405], [10.514, 4.774, 3.34], [2.557, 10.404, 1.309], [9.965, 6.12, 6.959], [4.674, 8.216, 4.282], [2.239, 1.083, 8.484], [4.512, 10.02, 7.871], [5.376, 0.64, 3.287], [4.658, 6.774, 9.607], [4.172, 5.916, 6.456], [1.6, 3.26, 0.269], [8.481, 8.536, 10.065], [9.723, 2.962, 8.079]], "O": [[8.381, 7.339, 8.425], [0.493, 4.464, 7.728], [7.4, 9.936, 0.457], [7.741, 6.984, 3.179], [8.458, 1.412, 9.161], [9.137, 4.639, 1.757], [10.412, 3.01, 10.108], [4.0, 10.114, 4.384], [5.368, 4.815, 9.935], [1.189, 10.02, 5.639], [3.651, 1.0, 6.7], [4.582, 10.52, 1.472], [8.522, 4.529, 7.473], [6.303, 1.12, 5.449], [1.718, 0.589, 2.977], [2.972, 7.497, 5.532], [8.834, 4.144, 4.431], [9.519, 1.247, 4.133], [9.368, 1.35, 1.283], [6.38, 8.713, 5.536], [3.386, 5.769, 8.29], [9.296, 7.124, 0.663], [6.411, 7.399, 0.172], [3.476, 3.988, 5.996], [6.271, 2.361, 0.115], [6.442, 4.78, 2.168], [0.717, 7.35, 7.969], [7.135, 1.798, 2.867], [6.209, 5.887, 7.223], [8.879, 9.823, 5.949], [4.528, 0.808, 9.391], [0.199, 1.114, 7.964], [8.764, 1.841, 6.499], [1.303, 8.768, 1.103], [1.001, 3.284, 2.423], [3.536, 3.031, 1.002], [6.695, 9.935, 8.137], [2.97, 5.296, 2.934], [2.451, 9.682, 8.298], [1.157, 2.019, 5.515], [8.024, 4.809, 10.267], [0.611, 5.343, 5.247], [9.431, 9.388, 3.052], [8.422, 7.034, 5.744], [5.716, 2.963, 8.005], [3.95, 2.094, 4.109], [2.725, 3.008, 9.069], [0.673, 6.678, 2.824], [1.472, 0.932, 10.611], [5.267, 6.216, 4.646], [6.666, 9.624, 3.116], [3.036, 7.688, 10.371], [1.195, 5.392, 0.019], [4.987, 8.011, 7.882], [6.377, 3.672, 5.208], [4.355, 7.575, 2.294], [10.236, 9.622, 9.832]], "Sn": [[6.886, 4.57, 8.585], [2.529, 0.663, 4.829], [7.898, 2.386, 4.696], [7.62, 6.144, 1.296], [8.104, 8.681, 4.35], [6.929, 7.828, 7.218], [4.908, 2.586, 6.069], [10.339, 0.582, 5.912], [4.546, 2.92, 9.936], [10.137, 0.886, 10.147]], "Zn": [[0.074, 1.565, 2.716], [5.7, 8.873, 1.397], [1.317, 8.628, 9.668], [9.979, 5.084, 10.696], [7.51, 0.287, 6.783], [1.614, 5.706, 8.814], [1.75, 8.512, 6.775], [1.551, 3.829, 6.205], [2.99, 3.33, 2.899], [1.945, 6.421, 4.322], [4.839, 5.624, 2.744], [8.231, 10.694, 2.168], [10.395, 8.164, 2.019]]}}, "structure_relaxed_by_dft": {"cubic_cell_side_angstrom": 10.692, "positions_angstrom": {"In": [[6.613, 0.59, 9.836], [7.771, 3.093, 1.286], [7.251, 5.506, 4.698], [2.311, 6.811, 1.41], [10.505, 4.772, 3.334], [2.574, 10.391, 1.292], [9.957, 6.112, 6.956], [4.67, 8.205, 4.269], [2.241, 1.087, 8.479], [4.507, 10.008, 7.825], [5.378, 0.645, 3.293], [4.646, 6.775, 9.604], [4.166, 5.914, 6.44], [1.59, 3.252, 0.277], [8.461, 8.524, 10.048], [9.704, 2.963, 8.077]], "O": [[8.373, 7.308, 8.42], [0.487, 4.454, 7.728], [7.394, 9.919, 0.472], [7.724, 6.975, 3.176], [8.433, 1.393, 9.142], [9.133, 4.639, 1.748], [10.388, 3.005, 10.1], [4.001, 10.103, 4.382], [5.357, 4.814, 9.921], [1.185, 10.004, 5.627], [3.643, 0.998, 6.686], [4.597, 10.519, 1.473], [8.507, 4.527, 7.444], [6.302, 1.113, 5.454], [1.729, 0.584, 2.964], [2.973, 7.502, 5.531], [8.826, 4.137, 4.417], [9.51, 1.24, 4.127], [9.358, 1.342, 1.277], [6.367, 8.694, 5.535], [3.387, 5.772, 8.276], [9.288, 7.116, 0.653], [6.409, 7.385, 0.163], [3.467, 3.985, 5.997], [6.274, 2.361, 0.108], [6.433, 4.763, 2.157], [0.706, 7.342, 7.969], [7.129, 1.798, 2.862], [6.203, 5.882, 7.203], [8.864, 9.817, 5.945], [4.51, 0.802, 9.372], [0.198, 1.107, 7.959], [8.759, 1.854, 6.493], [1.306, 8.766, 1.113], [1.004, 3.28, 2.422], [3.535, 3.031, 1.008], [6.699, 9.907, 8.144], [2.96, 5.3, 2.931], [2.45, 9.675, 8.284], [1.154, 2.013, 5.511], [8.019, 4.799, 10.244], [0.6, 5.349, 5.245], [9.417, 9.375, 3.061], [8.431, 7.032, 5.734], [5.707, 2.955, 7.993], [3.949, 2.094, 4.11], [2.719, 3.017, 9.068], [0.661, 6.677, 2.823], [1.471, 0.935, 10.603], [5.264, 6.208, 4.632], [6.656, 9.611, 3.123], [3.03, 7.69, 10.366], [1.202, 5.387, 0.03], [4.979, 8.003, 7.875], [6.366, 3.67, 5.2], [4.344, 7.574, 2.281], [10.218, 9.603, 9.823]], "Sn": [[6.876, 4.567, 8.568], [2.525, 0.656, 4.818], [7.89, 2.383, 4.692], [7.615, 6.135, 1.297], [8.089, 8.668, 4.35], [6.924, 7.822, 7.219], [4.902, 2.584, 6.06], [10.328, 0.581, 5.908], [4.542, 2.922, 9.931], [10.123, 0.877, 10.127]], "Zn": [[0.077, 1.556, 2.706], [5.707, 8.862, 1.391], [1.313, 8.609, 9.648], [9.972, 5.097, 10.673], [7.517, 0.307, 6.818], [1.619, 5.676, 8.807], [1.744, 8.498, 6.775], [1.541, 3.831, 6.19], [2.992, 3.331, 2.908], [1.935, 6.437, 4.321], [4.837, 5.613, 2.733], [8.224, 10.683, 2.176], [10.38, 8.168, 2.004]]}}, "run_times": ["r²SCAN response to a field in our DFT code, 4 runs (96 to 103 atoms): 27 to 31 s each on one H100."]}